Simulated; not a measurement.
{"material": "amorphous Al₀.₅Y₀.₅O₀.₉₁N₀.₃₉ on GaN", "family": "amorphous insulators on GaN and silicon carbide", "design": {"channel": "GaN", "host": "Al", "guest": "Y", "share": 0.5, "nitrogen": 0.3}, "what": "one periodic stack of amorphous Al₀.₅Y₀.₅O₀.₉₁N₀.₃₉ and GaN(0001), with two interfaces", "formula": "Al26Ga120Y26H18N142O54", "method": "Quenched from the melt with the learned potential PET-MAD, and partly relaxed in r²SCAN with the channel's inner planes held. The barriers use this stack's line-up, HSE06 edges for the channel, and dielectric-dependent PBE0 edges for the vibrating glass. The channel is two mirrored halves, whose backs are capped with hydrogen and face each other across a gap.", "check_against_measurements": {"summary": "Barriers for holes were compared with 18 photoemission values from three groups, mostly of simple oxides on GaN. A change of insulator within one group's values was 0.63 eV off, against 1.03 eV for predicting no change, but among the metal oxides alone it was hardly better than predicting no change. Barriers for electrons failed the same check (1.6 eV off, no better than no change), and oxynitrides, the interface's own dipole and the other properties are unchecked.", "properties": {"barrier for holes": {"bar": "missed, with an error in a change of 0.63 eV, where 0.5 was allowed and predicting no change gives 1.03", "least_change_taken_as_resolved": "0.65 eV"}}, "failed": {"barrier for electrons": "an error in a change of 1.63 eV, against a bar of 0.50 and 1.60 for predicting no change"}}, "known_limit": "Against 12 measured cases on GaN and SiC, ten of this method's conduction edges were within about 0.8 eV, as often high as low. MgO's was about 3 eV too low, and that of an oxide of Al and Ti 1.5 eV too high. So a change in the barrier for electrons between insulators was no better than predicting none.", "caveats": ["By our own rule, a cell is partly crystallised if its cations' strongest Bragg peak is over half a perfect crystal's. Glassy ones have 0.15 to 0.4 of it, and some lie between.", "The hybrid's gaps of these glasses can miss those of real films by about 2 eV either way. Silica's is 9.9 eV against a measured 8.9 (Afanas'ev and Stesmans, 2000), and MgO's barriers on GaN are 2.3 eV for holes and 0.1 for electrons, against a measured 1.2 and 2.8 (Supardan and colleagues, 2019)."], "against_photoemission": "This very pair wasn't compared. In the check's Al₂O₃ on GaN, the insulator's conduction edge over the channel's valence edge is 0.13 eV above the median of 3 series of measurements (whose values span 0.8 eV), and the barrier for holes is within 0.1 eV of the median of 2 series of measurements (whose values span 0.8 eV). In the check's Al₀.₆₄Ti₀.₃₆O₁.₆₈ on GaN, the insulator's conduction edge over the channel's valence edge is 1.55 eV above one group's measured value, and the barrier for holes is 0.66 eV above one group's measured value. Nitrogen moves the valence edge, and this design may miss by another amount.", "quench_ps": 13.8, "partly_crystallised": false, "strongest_bragg_peak_of_the_cations": 0.213, "barriers_ev": {"electrons": 1.334, "holes": 0.072}, "r2scan_gap_at_one_k_point_ev": 1.555, "largest_force_left_ev_angstrom": 0.056, "structure_from_learned_potential": {"lattice_angstrom": [[9.567, 5.524, 0.0], [-9.567, 5.524, 0.0], [0.0, 0.0, 48.028]], "sites_fractional": [["Ga", 0.0049, 0.5039, 0.5814], ["Ga", 0.1682, 0.8408, 0.5873], ["Ga", 0.0049, 0.0056, 0.5846], ["Ga", 0.1689, 0.3358, 0.5805], ["Ga", 0.3345, 0.6692, 0.5847], ["Ga", 0.3377, 0.1678, 0.5856], ["Ga", 0.4988, 0.4958, 0.5848], ["Ga", 0.6732, 0.8324, 0.5874], ["Ga", 0.502, 0.0, 0.584], ["Ga", 0.6687, 0.3343, 0.5829], ["Ga", 0.8365, 0.6693, 0.5835], ["Ga", 0.8352, 0.1689, 0.5834], ["N", 0.169, 0.6732, 0.5716], ["N", 0.3343, 0.9993, 0.5711], ["N", 0.173, 0.17, 0.5702], ["N", 0.3378, 0.5051, 0.5706], ["N", 0.5052, 0.8334, 0.572], ["N", 0.5033, 0.3343, 0.5703], ["N", 0.6669, 0.6642, 0.5717], ["N", 0.8352, 0.0018, 0.5714], ["N", 0.668, 0.1678, 0.5709], ["N", 0.8367, 0.5017, 0.5708], ["N", 0.0026, 0.8355, 0.5713], ["N", 0.9994, 0.3358, 0.5694], ["Ga", 0.168, 0.6691, 0.5304], ["Ga", 0.333, 0.9997, 0.5306], ["Ga", 0.1678, 0.1661, 0.53], ["Ga", 0.335, 0.5016, 0.5299], ["Ga", 0.5015, 0.8334, 0.5309], ["Ga", 0.4995, 0.3332, 0.5301], ["Ga", 0.6662, 0.6666, 0.5307], ["Ga", 0.8332, 0.9994, 0.5307], ["Ga", 0.6666, 0.1665, 0.53], ["Ga", 0.8332, 0.5003, 0.5297], ["Ga", 0.0012, 0.834, 0.5306], ["Ga", 0.9993, 0.333, 0.5291], ["N", 0.0, 0.5, 0.5168], ["N", 0.1667, 0.8333, 0.5168], ["N", 0.0, 0.0, 0.5168], ["N", 0.1667, 0.3333, 0.5168], ["N", 0.3333, 0.6667, 0.5168], ["N", 0.3333, 0.1667, 0.5168], ["N", 0.5, 0.5, 0.5168], ["N", 0.6667, 0.8333, 0.5168], ["N", 0.5, 0.0, 0.5168], ["N", 0.6667, 0.3333, 0.5168], ["N", 0.8333, 0.6667, 0.5168], ["N", 0.8333, 0.1667, 0.5168], ["Ga", 0.0, 0.5, 0.476], ["Ga", 0.1667, 0.8333, 0.476], ["Ga", 0.0, 0.0, 0.476], ["Ga", 0.1667, 0.3333, 0.476], ["Ga", 0.3333, 0.6667, 0.476], ["Ga", 0.3333, 0.1667, 0.476], ["Ga", 0.5, 0.5, 0.476], ["Ga", 0.6667, 0.8333, 0.476], ["Ga", 0.5, 0.0, 0.476], ["Ga", 0.6667, 0.3333, 0.476], ["Ga", 0.8333, 0.6667, 0.476], ["Ga", 0.8333, 0.1667, 0.476], ["N", 0.1667, 0.6667, 0.4627], ["N", 0.3333, 1.0, 0.4627], ["N", 0.1667, 0.1667, 0.4627], ["N", 0.3333, 0.5, 0.4627], ["N", 0.5, 0.8333, 0.4627], ["N", 0.5, 0.3333, 0.4627], ["N", 0.6667, 0.6667, 0.4627], ["N", 0.8333, 1.0, 0.4627], ["N", 0.6667, 0.1667, 0.4627], ["N", 0.8333, 0.5, 0.4627], ["N", 0.0, 0.8333, 0.4627], ["N", 1.0, 0.3333, 0.4627], ["Ga", 0.1667, 0.6667, 0.422], ["Ga", 0.3333, 1.0, 0.422], ["Ga", 0.1667, 0.1667, 0.422], ["Ga", 0.3333, 0.5, 0.422], ["Ga", 0.5, 0.8333, 0.422], ["Ga", 0.5, 0.3333, 0.422], ["Ga", 0.6667, 0.6667, 0.422], ["Ga", 0.8333, 1.0, 0.422], ["Ga", 0.6667, 0.1667, 0.422], ["Ga", 0.8333, 0.5, 0.422], ["Ga", 0.0, 0.8333, 0.422], ["Ga", 1.0, 0.3333, 0.422], ["N", 0.0, 0.5, 0.4086], ["N", 0.1667, 0.8333, 0.4086], ["N", 0.0, 0.0, 0.4086], ["N", 0.1667, 0.3333, 0.4086], ["N", 0.3333, 0.6667, 0.4086], ["N", 0.3333, 0.1667, 0.4086], ["N", 0.5, 0.5, 0.4086], ["N", 0.6667, 0.8333, 0.4086], ["N", 0.5, 0.0, 0.4086], ["N", 0.6667, 0.3333, 0.4086], ["N", 0.8333, 0.6667, 0.4086], ["N", 0.8333, 0.1667, 0.4086], ["Ga", 0.0, 0.5, 0.3679], ["Ga", 0.1667, 0.8333, 0.3679], ["Ga", 0.0, 0.0, 0.3679], ["Ga", 0.1667, 0.3333, 0.3679], ["Ga", 0.3333, 0.6667, 0.3679], ["Ga", 0.3333, 0.1667, 0.3679], ["Ga", 0.5, 0.5, 0.3679], ["Ga", 0.6667, 0.8333, 0.3679], ["Ga", 0.5, 0.0, 0.3679], ["Ga", 0.6667, 0.3333, 0.3679], ["Ga", 0.8333, 0.6667, 0.3679], ["Ga", 0.8333, 0.1667, 0.3679], ["N", 0.1667, 0.6667, 0.3546], ["N", 0.3333, 1.0, 0.3546], ["N", 0.1667, 0.1667, 0.3546], ["N", 0.3333, 0.5, 0.3546], ["N", 0.5, 0.8333, 0.3546], ["N", 0.5, 0.3333, 0.3546], ["N", 0.6667, 0.6667, 0.3546], ["N", 0.8333, 1.0, 0.3546], ["N", 0.6667, 0.1667, 0.3546], ["N", 0.8333, 0.5, 0.3546], ["N", 0.0, 0.8333, 0.3546], ["N", 1.0, 0.3333, 0.3546], ["H", 0.3333, 1.0, 0.3333], ["H", 0.1667, 0.1667, 0.3333], ["H", 0.3333, 0.5, 0.3333], ["H", 0.5, 0.8333, 0.3333], ["H", 0.6667, 0.6667, 0.3333], ["H", 0.6667, 0.1667, 0.3333], ["H", 0.8333, 0.5, 0.3333], ["H", 0.0, 0.8333, 0.3333], ["H", 1.0, 0.3333, 0.3333], ["Ga", 0.9977, 0.4999, 0.9986], ["Ga", 0.1675, 0.8336, 0.0041], ["Ga", 0.9997, 0.0028, 0.9955], ["Ga", 0.1646, 0.3319, 0.0006], ["Ga", 0.3284, 0.6634, 0.001], ["Ga", 0.3359, 0.1727, 0.0012], ["Ga", 0.5024, 0.5029, 0.0021], ["Ga", 0.6625, 0.8329, 0.9951], ["Ga", 0.4987, 0.0002, 0.0076], ["Ga", 0.6659, 0.3388, 0.9971], ["Ga", 0.8338, 0.6687, 0.0018], ["Ga", 0.8312, 0.1659, 0.9974], ["N", 0.1638, 0.6631, 0.0145], ["N", 0.3343, 0.004, 0.0148], ["N", 0.1643, 0.1647, 0.013], ["N", 0.3315, 0.4979, 0.0142], ["N", 0.4983, 0.8323, 0.0131], ["N", 0.5038, 0.3363, 0.0138], ["N", 0.6682, 0.6733, 0.0134], ["N", 0.8298, 0.9986, 0.0108], ["N", 0.6666, 0.1702, 0.0115], ["N", 0.8312, 0.4987, 0.0133], ["N", 0.0005, 0.8396, 0.0136], ["N", 0.9949, 0.332, 0.0126], ["Ga", 0.1658, 0.6647, 0.0546], ["Ga", 0.3323, 0.0008, 0.0556], ["Ga", 0.1651, 0.1656, 0.0536], ["Ga", 0.3327, 0.4989, 0.0544], ["Ga", 0.5007, 0.8309, 0.0545], ["Ga", 0.5015, 0.3341, 0.0542], ["Ga", 0.6673, 0.6685, 0.0539], ["Ga", 0.8331, 0.9993, 0.0523], ["Ga", 0.6698, 0.1701, 0.0541], ["Ga", 0.8333, 0.4997, 0.0537], ["Ga", 0.9991, 0.8352, 0.0541], ["Ga", 0.9993, 0.3334, 0.0535], ["N", 0.0, 0.5, 0.0674], ["N", 0.1667, 0.8333, 0.0674], ["N", 0.0, 0.0, 0.0674], ["N", 0.1667, 0.3333, 0.0674], ["N", 0.3333, 0.6667, 0.0674], ["N", 0.3333, 0.1667, 0.0674], ["N", 0.5, 0.5, 0.0674], ["N", 0.6667, 0.8333, 0.0674], ["N", 0.5, 0.0, 0.0674], ["N", 0.6667, 0.3333, 0.0674], ["N", 0.8333, 0.6667, 0.0674], ["N", 0.8333, 0.1667, 0.0674], ["Ga", 0.0, 0.5, 0.1082], ["Ga", 0.1667, 0.8333, 0.1082], ["Ga", 0.0, 0.0, 0.1082], ["Ga", 0.1667, 0.3333, 0.1082], ["Ga", 0.3333, 0.6667, 0.1082], ["Ga", 0.3333, 0.1667, 0.1082], ["Ga", 0.5, 0.5, 0.1082], ["Ga", 0.6667, 0.8333, 0.1082], ["Ga", 0.5, 0.0, 0.1082], ["Ga", 0.6667, 0.3333, 0.1082], ["Ga", 0.8333, 0.6667, 0.1082], ["Ga", 0.8333, 0.1667, 0.1082], ["N", 0.1667, 0.6667, 0.1215], ["N", 0.3333, 1.0, 0.1215], ["N", 0.1667, 0.1667, 0.1215], ["N", 0.3333, 0.5, 0.1215], ["N", 0.5, 0.8333, 0.1215], ["N", 0.5, 0.3333, 0.1215], ["N", 0.6667, 0.6667, 0.1215], ["N", 0.8333, 1.0, 0.1215], ["N", 0.6667, 0.1667, 0.1215], ["N", 0.8333, 0.5, 0.1215], ["N", 0.0, 0.8333, 0.1215], ["N", 1.0, 0.3333, 0.1215], ["Ga", 0.1667, 0.6667, 0.1622], ["Ga", 0.3333, 1.0, 0.1622], ["Ga", 0.1667, 0.1667, 0.1622], ["Ga", 0.3333, 0.5, 0.1622], ["Ga", 0.5, 0.8333, 0.1622], ["Ga", 0.5, 0.3333, 0.1622], ["Ga", 0.6667, 0.6667, 0.1622], ["Ga", 0.8333, 1.0, 0.1622], ["Ga", 0.6667, 0.1667, 0.1622], ["Ga", 0.8333, 0.5, 0.1622], ["Ga", 0.0, 0.8333, 0.1622], ["Ga", 1.0, 0.3333, 0.1622], ["N", 0.0, 0.5, 0.1756], ["N", 0.1667, 0.8333, 0.1756], ["N", 0.0, 0.0, 0.1756], ["N", 0.1667, 0.3333, 0.1756], ["N", 0.3333, 0.6667, 0.1756], ["N", 0.3333, 0.1667, 0.1756], ["N", 0.5, 0.5, 0.1756], ["N", 0.6667, 0.8333, 0.1756], ["N", 0.5, 0.0, 0.1756], ["N", 0.6667, 0.3333, 0.1756], ["N", 0.8333, 0.6667, 0.1756], ["N", 0.8333, 0.1667, 0.1756], ["Ga", 0.0, 0.5, 0.2163], ["Ga", 0.1667, 0.8333, 0.2163], ["Ga", 0.0, 0.0, 0.2163], ["Ga", 0.1667, 0.3333, 0.2163], ["Ga", 0.3333, 0.6667, 0.2163], ["Ga", 0.3333, 0.1667, 0.2163], ["Ga", 0.5, 0.5, 0.2163], ["Ga", 0.6667, 0.8333, 0.2163], ["Ga", 0.5, 0.0, 0.2163], ["Ga", 0.6667, 0.3333, 0.2163], ["Ga", 0.8333, 0.6667, 0.2163], ["Ga", 0.8333, 0.1667, 0.2163], ["N", 0.1667, 0.6667, 0.2296], ["N", 0.3333, 1.0, 0.2296], ["N", 0.1667, 0.1667, 0.2296], ["N", 0.3333, 0.5, 0.2296], ["N", 0.5, 0.8333, 0.2296], ["N", 0.5, 0.3333, 0.2296], ["N", 0.6667, 0.6667, 0.2296], ["N", 0.8333, 1.0, 0.2296], ["N", 0.6667, 0.1667, 0.2296], ["N", 0.8333, 0.5, 0.2296], ["N", 0.0, 0.8333, 0.2296], ["N", 1.0, 0.3333, 0.2296], ["H", 0.3333, 1.0, 0.2509], ["H", 0.1667, 0.1667, 0.2509], ["H", 0.3333, 0.5, 0.2509], ["H", 0.5, 0.8333, 0.2509], ["H", 0.6667, 0.6667, 0.2509], ["H", 0.6667, 0.1667, 0.2509], ["H", 0.8333, 0.5, 0.2509], ["H", 0.0, 0.8333, 0.2509], ["H", 1.0, 0.3333, 0.2509], ["N", 0.1832, 0.8515, 0.6287], ["O", 0.5097, 0.8347, 0.6708], ["O", 0.2782, 0.1608, 0.9071], ["Y", 0.5884, 0.2602, 0.7151], ["N", 0.0986, 0.7574, 0.8376], ["O", 0.514, 0.5158, 0.964], ["Al", 0.4897, 0.0198, 0.7646], ["Y", 0.3015, 0.8155, 0.8161], ["O", 0.0029, 0.5064, 0.6253], ["Al", 0.6836, 0.5931, 0.7543], ["Al", 0.7165, 0.7741, 0.7976], ["O", 0.8966, 0.8688, 0.7887], ["Al", 0.8858, 0.9206, 0.7528], ["O", 0.8092, 0.2702, 0.7256], ["O", 0.6194, 0.4834, 0.7237], ["N", 0.9345, 0.8456, 0.67], ["Y", 0.715, 0.1027, 0.8263], ["O", 0.0422, 0.7874, 0.9196], ["O", 0.3086, 0.6606, 0.6233], ["O", 0.354, 0.1783, 0.9634], ["Al", 0.481, 0.154, 0.8073], ["O", 0.6722, 0.3462, 0.9579], ["N", 0.5401, 0.0274, 0.7274], ["Al", 0.5323, 0.7117, 0.8317], ["N", 0.4984, 0.3027, 0.6763], ["O", 0.8445, 0.6565, 0.6228], ["N", 0.7669, 0.4849, 0.8461], ["Y", 0.4542, 0.3498, 0.9327], ["N", 0.8623, 0.4478, 0.9029], ["Al", 0.5663, 0.8218, 0.7501], ["N", 0.9963, 0.5174, 0.9586], ["Y", 0.9548, 0.5275, 0.8251], ["O", 0.2152, 0.6332, 0.8984], ["O", 0.5075, 0.0061, 0.6229], ["N", 0.3464, 0.6324, 0.8236], ["Al", 0.3625, 0.011, 0.6375], ["Y", 0.1057, 0.1556, 0.8826], ["Y", 0.4797, 0.6499, 0.65], ["N", 0.02, 0.2698, 0.9093], ["O", 0.8428, 0.1965, 0.6222], ["O", 0.0458, 0.3195, 0.6688], ["Y", 0.8475, 0.6597, 0.697], ["O", 0.3318, 0.6416, 0.9631], ["Al", 0.8401, 0.505, 0.6368], ["Al", 0.8301, 0.4101, 0.9401], ["O", 0.1463, 0.349, 0.6178], ["O", 0.1757, 0.6569, 0.6758], ["O", 0.6384, 0.6338, 0.8216], ["Al", 0.5207, 0.3287, 0.6376], ["O", 0.1378, 0.6413, 0.7843], ["Y", 0.2328, 0.1887, 0.7618], ["N", 0.6265, 0.1687, 0.7852], ["Al", 0.65, 0.4762, 0.8181], ["O", 0.038, 0.452, 0.8575], ["Al", 0.332, 0.1363, 0.689], ["Al", 0.7247, 0.081, 0.7206], ["O", 0.7872, 0.0631, 0.6884], ["Al", 0.478, 0.6406, 0.9483], ["Y", 0.0106, 0.4617, 0.6963], ["Y", 0.8164, 0.3407, 0.7695], ["Y", 0.0529, 0.9316, 0.8285], ["O", 0.9743, 0.5858, 0.7281], ["Al", 0.9943, 0.1804, 0.9445], ["N", 0.6838, 0.8217, 0.6265], ["Al", 0.7849, 0.7537, 0.6456], ["N", 0.2362, 0.3341, 0.8545], ["Y", 0.823, 0.8061, 0.9345], ["O", 0.6844, 0.3663, 0.6226], ["Al", 0.1778, 0.684, 0.6396], ["Y", 0.0538, 0.6662, 0.8839], ["Y", 0.3279, 0.6054, 0.7721], ["Y", 0.4499, 0.1352, 0.8783], ["Al", 0.7473, 0.7999, 0.8759], ["O", 0.7636, 0.6628, 0.8933], ["N", 0.599, 0.6898, 0.7676], ["O", 0.7856, 0.1809, 0.8667], ["N", 0.3666, 0.1709, 0.6243], ["Y", 0.197, 0.0046, 0.94], ["O", 0.3925, 0.5271, 0.9185], ["O", 0.9124, 0.9218, 0.8591], ["N", 0.0018, 0.0161, 0.9543], ["N", 0.6616, 0.6214, 0.6705], ["Y", 0.1352, 0.3609, 0.8164], ["O", 0.8641, 0.6782, 0.9637], ["Al", 0.0004, 0.3337, 0.6346], ["O", 0.8585, 0.4869, 0.6725], ["O", 0.3686, 0.007, 0.675], ["Y", 0.6597, 0.0037, 0.9253], ["O", 0.9157, 0.3073, 0.8053], ["O", 0.0246, 0.0148, 0.6217], ["O", 0.1592, 0.1601, 0.8074], ["O", 0.1397, 0.3187, 0.9626], ["O", 0.746, 0.9594, 0.7437], ["O", 0.2451, 0.0814, 0.8525], ["O", 0.8418, 0.7482, 0.7389], ["O", 0.3436, 0.0208, 0.7842], ["Y", 0.9943, 0.7003, 0.7642], ["Y", 0.9825, 0.0489, 0.6938], ["Al", 0.9201, 0.3285, 0.884], ["O", 0.2247, 0.384, 0.773], ["Al", 0.0232, 0.6939, 0.9514], ["N", 0.4751, 0.3094, 0.8168], ["O", 0.6659, 0.879, 0.8176], ["O", 0.4712, 0.4563, 0.6236], ["O", 0.492, 0.0296, 0.9097], ["N", 0.6337, 0.8156, 0.9552], ["Al", 0.7299, 0.4856, 0.8832], ["Al", 0.5283, 0.4752, 0.6897], ["Al", 0.3033, 0.2407, 0.8331], ["O", 0.1762, 0.8296, 0.9662], ["Y", 0.6797, 0.0029, 0.6474], ["O", 0.4863, 0.0443, 0.8353], ["N", 0.775, 0.5283, 0.7812], ["O", 0.3678, 0.1746, 0.7255], ["N", 0.1752, 0.1029, 0.6722], ["N", 0.0445, 0.0552, 0.7384], ["Al", 0.0866, 0.9474, 0.6472], ["O", 0.3706, 0.4703, 0.6799], ["O", 0.563, 0.3524, 0.8945], ["Y", 0.2515, 0.2994, 0.6499], ["O", 0.765, 0.9149, 0.9035], ["Y", 0.1663, 0.4919, 0.9346], ["Y", 0.3268, 0.5527, 0.8741], ["Y", 0.3736, 0.8345, 0.6995], ["O", 0.465, 0.8565, 0.7765], ["O", 0.4104, 0.71, 0.7309], ["O", 0.8286, 0.164, 0.9573], ["O", 0.5629, 0.7227, 0.8674]]}, "structure_after_r2scan": {"lattice_angstrom": [[9.567, 5.524, 0.0], [-9.567, 5.524, 0.0], [0.0, 0.0, 48.028]], "sites_fractional": [["Ga", 0.0029, 0.5018, 0.5818], ["Ga", 0.1661, 0.8384, 0.5874], ["Ga", 0.004, 0.0048, 0.5851], ["Ga", 0.1669, 0.3345, 0.5809], ["Ga", 0.3325, 0.6677, 0.5847], ["Ga", 0.3365, 0.1657, 0.5858], ["Ga", 0.4968, 0.4933, 0.5849], ["Ga", 0.6704, 0.8295, 0.5875], ["Ga", 0.5001, 0.9982, 0.5841], ["Ga", 0.6669, 0.3326, 0.5829], ["Ga", 0.8341, 0.6674, 0.5835], ["Ga", 0.833, 0.1667, 0.5835], ["N", 0.1668, 0.671, 0.5716], ["N", 0.3326, 0.9972, 0.5711], ["N", 0.1718, 0.1693, 0.5704], ["N", 0.3361, 0.5035, 0.5708], ["N", 0.5033, 0.8319, 0.572], ["N", 0.5018, 0.3324, 0.5702], ["N", 0.6648, 0.6618, 0.5716], ["N", 0.8339, 0.9999, 0.5716], ["N", 0.6663, 0.1663, 0.5709], ["N", 0.8353, 0.5002, 0.5708], ["N", 0.0005, 0.8344, 0.5715], ["N", 0.9976, 0.3342, 0.5695], ["Ga", 0.1675, 0.6688, 0.5305], ["Ga", 0.3329, 0.9995, 0.5307], ["Ga", 0.1677, 0.1662, 0.5302], ["Ga", 0.3348, 0.5014, 0.5301], ["Ga", 0.5012, 0.8333, 0.531], ["Ga", 0.4994, 0.333, 0.5301], ["Ga", 0.666, 0.6663, 0.5308], ["Ga", 0.8333, 0.9992, 0.5309], ["Ga", 0.6663, 0.1663, 0.5301], ["Ga", 0.8333, 0.5003, 0.5298], ["Ga", 0.001, 0.834, 0.5307], ["Ga", 0.9992, 0.3331, 0.5292], ["N", 0.0, 0.5, 0.5168], ["N", 0.1667, 0.8333, 0.5168], ["N", 0.0, 0.0, 0.5168], ["N", 0.1667, 0.3333, 0.5168], ["N", 0.3333, 0.6667, 0.5168], ["N", 0.3333, 0.1667, 0.5168], ["N", 0.5, 0.5, 0.5168], ["N", 0.6667, 0.8333, 0.5168], ["N", 0.5, 0.0, 0.5168], ["N", 0.6667, 0.3333, 0.5168], ["N", 0.8333, 0.6667, 0.5168], ["N", 0.8333, 0.1667, 0.5168], ["Ga", 0.0, 0.5, 0.476], ["Ga", 0.1667, 0.8333, 0.476], ["Ga", 0.0, 0.0, 0.476], ["Ga", 0.1667, 0.3333, 0.476], ["Ga", 0.3333, 0.6667, 0.476], ["Ga", 0.3333, 0.1667, 0.476], ["Ga", 0.5, 0.5, 0.476], ["Ga", 0.6667, 0.8333, 0.476], ["Ga", 0.5, 0.0, 0.476], ["Ga", 0.6667, 0.3333, 0.476], ["Ga", 0.8333, 0.6667, 0.476], ["Ga", 0.8333, 0.1667, 0.476], ["N", 0.1667, 0.6667, 0.4627], ["N", 0.3333, 1.0, 0.4627], ["N", 0.1667, 0.1667, 0.4627], ["N", 0.3333, 0.5, 0.4627], ["N", 0.5, 0.8333, 0.4627], ["N", 0.5, 0.3333, 0.4627], ["N", 0.6667, 0.6667, 0.4627], ["N", 0.8333, 1.0, 0.4627], ["N", 0.6667, 0.1667, 0.4627], ["N", 0.8333, 0.5, 0.4627], ["N", 0.0, 0.8333, 0.4627], ["N", 1.0, 0.3333, 0.4627], ["Ga", 0.1667, 0.6667, 0.422], ["Ga", 0.3333, 1.0, 0.422], ["Ga", 0.1667, 0.1667, 0.422], ["Ga", 0.3333, 0.5, 0.422], ["Ga", 0.5, 0.8333, 0.422], ["Ga", 0.5, 0.3333, 0.422], ["Ga", 0.6667, 0.6667, 0.422], ["Ga", 0.8333, 1.0, 0.422], ["Ga", 0.6667, 0.1667, 0.422], ["Ga", 0.8333, 0.5, 0.422], ["Ga", 0.0, 0.8333, 0.422], ["Ga", 1.0, 0.3333, 0.422], ["N", 0.0, 0.5, 0.4086], ["N", 0.1667, 0.8333, 0.4086], ["N", 0.0, 0.0, 0.4086], ["N", 0.1667, 0.3333, 0.4086], ["N", 0.3333, 0.6667, 0.4086], ["N", 0.3333, 0.1667, 0.4086], ["N", 0.5, 0.5, 0.4086], ["N", 0.6667, 0.8333, 0.4086], ["N", 0.5, 0.0, 0.4086], ["N", 0.6667, 0.3333, 0.4086], ["N", 0.8333, 0.6667, 0.4086], ["N", 0.8333, 0.1667, 0.4086], ["Ga", 0.0, 0.5, 0.3679], ["Ga", 0.1667, 0.8333, 0.3679], ["Ga", 0.0, 0.0, 0.3679], ["Ga", 0.1667, 0.3333, 0.3679], ["Ga", 0.3333, 0.6667, 0.3679], ["Ga", 0.3333, 0.1667, 0.3679], ["Ga", 0.5, 0.5, 0.3679], ["Ga", 0.6667, 0.8333, 0.3679], ["Ga", 0.5, 0.0, 0.3679], ["Ga", 0.6667, 0.3333, 0.3679], ["Ga", 0.8333, 0.6667, 0.3679], ["Ga", 0.8333, 0.1667, 0.3679], ["N", 0.1667, 0.6667, 0.3546], ["N", 0.3333, 1.0, 0.3546], ["N", 0.1667, 0.1667, 0.3546], ["N", 0.3333, 0.5, 0.3546], ["N", 0.5, 0.8333, 0.3546], ["N", 0.5, 0.3333, 0.3546], ["N", 0.6667, 0.6667, 0.3546], ["N", 0.8333, 1.0, 0.3546], ["N", 0.6667, 0.1667, 0.3546], ["N", 0.8333, 0.5, 0.3546], ["N", 0.0, 0.8333, 0.3546], ["N", 1.0, 0.3333, 0.3546], ["H", 0.3333, 1.0, 0.3333], ["H", 0.1667, 0.1667, 0.3333], ["H", 0.3333, 0.5, 0.3333], ["H", 0.5, 0.8333, 0.3333], ["H", 0.6667, 0.6667, 0.3333], ["H", 0.6667, 0.1667, 0.3333], ["H", 0.8333, 0.5, 0.3333], ["H", 0.0, 0.8333, 0.3333], ["H", 1.0, 0.3333, 0.3333], ["Ga", 0.9978, 0.4994, 0.9984], ["Ga", 0.1673, 0.8327, 0.004], ["Ga", 0.9998, 0.0016, 0.9952], ["Ga", 0.1647, 0.3314, 0.0004], ["Ga", 0.3287, 0.6627, 0.0007], ["Ga", 0.336, 0.1723, 0.0007], ["Ga", 0.5023, 0.5019, 0.0016], ["Ga", 0.6627, 0.832, 0.9947], ["Ga", 0.4986, 0.9996, 0.0069], ["Ga", 0.6664, 0.3378, 0.9972], ["Ga", 0.8339, 0.6675, 0.0016], ["Ga", 0.8315, 0.1646, 0.9973], ["N", 0.1644, 0.6626, 0.0144], ["N", 0.3344, 0.0036, 0.0146], ["N", 0.1647, 0.1642, 0.0129], ["N", 0.3318, 0.4972, 0.014], ["N", 0.4985, 0.8318, 0.0129], ["N", 0.5039, 0.3356, 0.0136], ["N", 0.6682, 0.672, 0.0131], ["N", 0.8302, 0.9978, 0.0108], ["N", 0.6671, 0.1691, 0.0116], ["N", 0.8316, 0.4983, 0.0134], ["N", 0.0005, 0.8387, 0.0137], ["N", 0.9951, 0.3315, 0.0126], ["Ga", 0.1658, 0.6646, 0.0544], ["Ga", 0.3324, 0.001, 0.0553], ["Ga", 0.1651, 0.1655, 0.0534], ["Ga", 0.3327, 0.4987, 0.0542], ["Ga", 0.5007, 0.8311, 0.0542], ["Ga", 0.5013, 0.334, 0.054], ["Ga", 0.6673, 0.6683, 0.0536], ["Ga", 0.8331, 0.9991, 0.0521], ["Ga", 0.6697, 0.1698, 0.0539], ["Ga", 0.8334, 0.4997, 0.0537], ["Ga", 0.999, 0.8352, 0.0539], ["Ga", 0.9992, 0.3334, 0.0533], ["N", 0.0, 0.5, 0.0674], ["N", 0.1667, 0.8333, 0.0674], ["N", 0.0, 0.0, 0.0674], ["N", 0.1667, 0.3333, 0.0674], ["N", 0.3333, 0.6667, 0.0674], ["N", 0.3333, 0.1667, 0.0674], ["N", 0.5, 0.5, 0.0674], ["N", 0.6667, 0.8333, 0.0674], ["N", 0.5, 0.0, 0.0674], ["N", 0.6667, 0.3333, 0.0674], ["N", 0.8333, 0.6667, 0.0674], ["N", 0.8333, 0.1667, 0.0674], ["Ga", 0.0, 0.5, 0.1082], ["Ga", 0.1667, 0.8333, 0.1082], ["Ga", 0.0, 0.0, 0.1082], ["Ga", 0.1667, 0.3333, 0.1082], ["Ga", 0.3333, 0.6667, 0.1082], ["Ga", 0.3333, 0.1667, 0.1082], ["Ga", 0.5, 0.5, 0.1082], ["Ga", 0.6667, 0.8333, 0.1082], ["Ga", 0.5, 0.0, 0.1082], ["Ga", 0.6667, 0.3333, 0.1082], ["Ga", 0.8333, 0.6667, 0.1082], ["Ga", 0.8333, 0.1667, 0.1082], ["N", 0.1667, 0.6667, 0.1215], ["N", 0.3333, 1.0, 0.1215], ["N", 0.1667, 0.1667, 0.1215], ["N", 0.3333, 0.5, 0.1215], ["N", 0.5, 0.8333, 0.1215], ["N", 0.5, 0.3333, 0.1215], ["N", 0.6667, 0.6667, 0.1215], ["N", 0.8333, 1.0, 0.1215], ["N", 0.6667, 0.1667, 0.1215], ["N", 0.8333, 0.5, 0.1215], ["N", 0.0, 0.8333, 0.1215], ["N", 1.0, 0.3333, 0.1215], ["Ga", 0.1667, 0.6667, 0.1622], ["Ga", 0.3333, 1.0, 0.1622], ["Ga", 0.1667, 0.1667, 0.1622], ["Ga", 0.3333, 0.5, 0.1622], ["Ga", 0.5, 0.8333, 0.1622], ["Ga", 0.5, 0.3333, 0.1622], ["Ga", 0.6667, 0.6667, 0.1622], ["Ga", 0.8333, 1.0, 0.1622], ["Ga", 0.6667, 0.1667, 0.1622], ["Ga", 0.8333, 0.5, 0.1622], ["Ga", 0.0, 0.8333, 0.1622], ["Ga", 1.0, 0.3333, 0.1622], ["N", 0.0, 0.5, 0.1756], ["N", 0.1667, 0.8333, 0.1756], ["N", 0.0, 0.0, 0.1756], ["N", 0.1667, 0.3333, 0.1756], ["N", 0.3333, 0.6667, 0.1756], ["N", 0.3333, 0.1667, 0.1756], ["N", 0.5, 0.5, 0.1756], ["N", 0.6667, 0.8333, 0.1756], ["N", 0.5, 0.0, 0.1756], ["N", 0.6667, 0.3333, 0.1756], ["N", 0.8333, 0.6667, 0.1756], ["N", 0.8333, 0.1667, 0.1756], ["Ga", 0.0, 0.5, 0.2163], ["Ga", 0.1667, 0.8333, 0.2163], ["Ga", 0.0, 0.0, 0.2163], ["Ga", 0.1667, 0.3333, 0.2163], ["Ga", 0.3333, 0.6667, 0.2163], ["Ga", 0.3333, 0.1667, 0.2163], ["Ga", 0.5, 0.5, 0.2163], ["Ga", 0.6667, 0.8333, 0.2163], ["Ga", 0.5, 0.0, 0.2163], ["Ga", 0.6667, 0.3333, 0.2163], ["Ga", 0.8333, 0.6667, 0.2163], ["Ga", 0.8333, 0.1667, 0.2163], ["N", 0.1667, 0.6667, 0.2296], ["N", 0.3333, 1.0, 0.2296], ["N", 0.1667, 0.1667, 0.2296], ["N", 0.3333, 0.5, 0.2296], ["N", 0.5, 0.8333, 0.2296], ["N", 0.5, 0.3333, 0.2296], ["N", 0.6667, 0.6667, 0.2296], ["N", 0.8333, 1.0, 0.2296], ["N", 0.6667, 0.1667, 0.2296], ["N", 0.8333, 0.5, 0.2296], ["N", 0.0, 0.8333, 0.2296], ["N", 1.0, 0.3333, 0.2296], ["H", 0.3333, 1.0, 0.2509], ["H", 0.1667, 0.1667, 0.2509], ["H", 0.3333, 0.5, 0.2509], ["H", 0.5, 0.8333, 0.2509], ["H", 0.6667, 0.6667, 0.2509], ["H", 0.6667, 0.1667, 0.2509], ["H", 0.8333, 0.5, 0.2509], ["H", 0.0, 0.8333, 0.2509], ["H", 1.0, 0.3333, 0.2509], ["N", 0.1788, 0.847, 0.6287], ["O", 0.504, 0.8273, 0.6709], ["O", 0.275, 0.1587, 0.9069], ["Y", 0.585, 0.2555, 0.7159], ["N", 0.0989, 0.7551, 0.8378], ["O", 0.5114, 0.513, 0.9635], ["Al", 0.4859, 0.0158, 0.7642], ["Y", 0.3004, 0.8136, 0.8156], ["O", 0.9981, 0.5019, 0.6248], ["Al", 0.6783, 0.5881, 0.7545], ["Al", 0.7139, 0.7707, 0.7977], ["O", 0.894, 0.8626, 0.7886], ["Al", 0.8819, 0.9152, 0.753], ["O", 0.8059, 0.2651, 0.7257], ["O", 0.6141, 0.4783, 0.7239], ["N", 0.9275, 0.8394, 0.6698], ["Y", 0.7117, 0.1005, 0.8262], ["O", 0.0415, 0.7849, 0.9194], ["O", 0.3048, 0.6577, 0.6231], ["O", 0.3532, 0.1759, 0.963], ["Al", 0.4783, 0.1521, 0.8066], ["O", 0.6741, 0.3438, 0.9585], ["N", 0.5361, 0.022, 0.7272], ["Al", 0.5309, 0.7093, 0.8319], ["N", 0.4957, 0.2964, 0.6763], ["O", 0.8392, 0.652, 0.6228], ["N", 0.7645, 0.4784, 0.8457], ["Y", 0.4479, 0.3475, 0.9315], ["N", 0.8596, 0.4429, 0.9028], ["Al", 0.563, 0.8169, 0.7504], ["N", 0.9965, 0.5161, 0.9584], ["Y", 0.9549, 0.5255, 0.8249], ["O", 0.2119, 0.6312, 0.8984], ["O", 0.5038, 0.0005, 0.6229], ["N", 0.3446, 0.6303, 0.8238], ["Al", 0.3591, 0.0058, 0.6376], ["Y", 0.101, 0.1505, 0.8821], ["Y", 0.4719, 0.641, 0.6505], ["N", 0.0181, 0.2671, 0.9094], ["O", 0.8385, 0.191, 0.6223], ["O", 0.0364, 0.314, 0.6692], ["Y", 0.8398, 0.6536, 0.6971], ["O", 0.3314, 0.6395, 0.963], ["Al", 0.8364, 0.5017, 0.6368], ["Al", 0.8296, 0.4081, 0.94], ["O", 0.1419, 0.3462, 0.6181], ["O", 0.1714, 0.6508, 0.6758], ["O", 0.6372, 0.6314, 0.8219], ["Al", 0.5178, 0.3246, 0.6378], ["O", 0.1337, 0.6379, 0.784], ["Y", 0.2293, 0.1839, 0.7617], ["N", 0.6221, 0.1678, 0.7841], ["Al", 0.6485, 0.4733, 0.8177], ["O", 0.0356, 0.4486, 0.8576], ["Al", 0.3293, 0.1304, 0.6892], ["Al", 0.7207, 0.0757, 0.7208], ["O", 0.7818, 0.0563, 0.6886], ["Al", 0.4772, 0.6392, 0.9478], ["Y", 0.0034, 0.4561, 0.6966], ["Y", 0.815, 0.3389, 0.7694], ["Y", 0.0536, 0.9291, 0.8282], ["O", 0.9679, 0.5806, 0.7283], ["Al", 0.9946, 0.1785, 0.9444], ["N", 0.6777, 0.8146, 0.6265], ["Al", 0.7768, 0.7455, 0.6458], ["N", 0.2303, 0.3291, 0.8542], ["Y", 0.8231, 0.8036, 0.934], ["O", 0.6813, 0.3633, 0.6225], ["Al", 0.1746, 0.6802, 0.6398], ["Y", 0.0498, 0.6624, 0.8835], ["Y", 0.3252, 0.6012, 0.7725], ["Y", 0.4486, 0.1336, 0.8776], ["Al", 0.7463, 0.7951, 0.8754], ["O", 0.7622, 0.6579, 0.893], ["N", 0.5948, 0.6852, 0.7679], ["O", 0.7845, 0.1748, 0.867], ["N", 0.3648, 0.1666, 0.6243], ["Y", 0.1976, 0.0019, 0.9392], ["O", 0.3904, 0.5258, 0.9181], ["O", 0.9123, 0.9173, 0.8588], ["N", 0.0023, 0.0141, 0.9541], ["N", 0.6541, 0.6142, 0.6706], ["Y", 0.1284, 0.3522, 0.8158], ["O", 0.8645, 0.6774, 0.9637], ["Al", 0.9954, 0.3284, 0.6349], ["O", 0.854, 0.4835, 0.6724], ["O", 0.3643, 0.0007, 0.6749], ["Y", 0.6636, 0.005, 0.9238], ["O", 0.9099, 0.3014, 0.8055], ["O", 0.0313, 0.021, 0.622], ["O", 0.1569, 0.1553, 0.8071], ["O", 0.1395, 0.3167, 0.9625], ["O", 0.7428, 0.955, 0.744], ["O", 0.244, 0.0801, 0.8525], ["O", 0.8355, 0.7428, 0.7389], ["O", 0.3394, 0.0161, 0.7842], ["Y", 0.9883, 0.6968, 0.7644], ["Y", 0.9773, 0.0422, 0.6942], ["Al", 0.918, 0.3246, 0.8839], ["O", 0.2197, 0.3794, 0.7728], ["Al", 0.0231, 0.6926, 0.9511], ["N", 0.4724, 0.3072, 0.8166], ["O", 0.6641, 0.8766, 0.8176], ["O", 0.4674, 0.4511, 0.6234], ["O", 0.4934, 0.0283, 0.9091], ["N", 0.6345, 0.8145, 0.9549], ["Al", 0.7276, 0.4806, 0.8827], ["Al", 0.5219, 0.4671, 0.6899], ["Al", 0.3005, 0.2378, 0.8328], ["O", 0.1749, 0.8287, 0.9663], ["Y", 0.6744, 0.9955, 0.6479], ["O", 0.4855, 0.0447, 0.835], ["N", 0.77, 0.5244, 0.7814], ["O", 0.3648, 0.1689, 0.7257], ["N", 0.1707, 0.0953, 0.6728], ["N", 0.0416, 0.0473, 0.7386], ["Al", 0.0814, 0.9416, 0.6475], ["O", 0.3637, 0.4597, 0.68], ["O", 0.561, 0.349, 0.8944], ["Y", 0.2456, 0.2878, 0.6493], ["O", 0.768, 0.9125, 0.9029], ["Y", 0.1664, 0.4899, 0.934], ["Y", 0.3197, 0.5492, 0.873], ["Y", 0.3691, 0.8287, 0.6998], ["O", 0.4636, 0.8544, 0.7767], ["O", 0.4063, 0.7061, 0.7314], ["O", 0.829, 0.1598, 0.9575], ["O", 0.5613, 0.7198, 0.8676]]}, "definitions": "The barrier for holes is the channel's valence edge less the insulator's, and that for electrons is the insulator's conduction edge less the channel's. By our own rule, the glass's valence edge passes over one filled level for every 20 anions, which in oxides usually puts it 0.2 to 0.7 eV under the highest, and with nitrogen can put it further. Its conduction edge passes over up to as many empty levels that are spread over fewer than ten atoms.", "run_times": ["r²SCAN and HSE06 on the channel's crystal (4 atoms): 11 s on 16 vCPUs (Intel Xeon).", "melt, quench and vibrations of the glass with PET-MAD, 6 runs (115 atoms): 1,921 to 2,009 s each on 4 vCPUs (AMD EPYC).", "r²SCAN relaxation of the glass in the DFT code, 6 runs (115 atoms): 174 to 1,419 s each on 16 vCPUs (Intel Xeon).", "levels of the glass in the DFT code, once with HSE06 and twice with dielectric-dependent PBE0, 6 runs (115 atoms): 298 to 704 s each on 16 vCPUs (Intel Xeon).", "melt and quench of the insulator on the channel with PET-MAD, 10 runs (296 atoms): 566 to 2,325 s each on 16 vCPUs (AMD EPYC, Intel Xeon).", "r²SCAN relaxation of the stack in the DFT code, 10 runs (386 atoms): 431 to 2,067 s each on 16 vCPUs (Intel Xeon)."]}